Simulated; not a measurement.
{"material": "ZnO with Mg on 50% of the cation sites, with the dopants in quasi-random arrangement 2, stress-free", "wanted": "its permittivity, stiffness and piezoelectric constants", "series": ["ZnO with 24 Mg on cation sites, in a cell of 48 formula units, stress-free: the dopants' arrangement changes", "ZnO with n Mg on cation sites, in a cell of 48 formula units, with the dopants in quasi-random arrangement 2, stress-free: the number n changes"], "method": "Plane-wave PAW DFT in our DFT code, at 0 K, in a neutral periodic cell of 48 formula units, Zn24Mg24O48, with a smooth cutoff centred at 570 eV (510 in HSE06). Structures were searched with the learned potential PET-MAD, and relaxed on the forces of r²SCAN+rVV10. The cations are in one fixed quasi-random arrangement. The cell's a and c are relaxed, and it keeps its hexagonal shape. Values in r²SCAN, PBEsol, LDA and HSE06 are each relaxed again in that functional, on its own lattice. Gaps are between the last filled and the first empty level on four k-points that include Γ, after a search for lower electronic states. Optical permittivities and Born charges are by perturbation theory, on k-points that our DFT code refines. The ions' harmonic response, the stiffness and the Berry phases are by finite differences on a shifted 2×2×2 k-mesh, and in HSE06 on those four points.", "definitions": "Permittivities are relative and at fixed strain, stiffnesses are at fixed field, and piezoelectric constants are the proper ones. All are those of one domain, with no part from moving walls, hopping defects or a change of phase. Axis 3 is c, from a cation to the anion that it bonds along c, and the tensors are averaged about it. d33f = e33/C33 and e31f = e31 − e33·C13/C33 are a clamped film's, kt² = e33²/(e33² + ε₀·ε33·C33), and the sound speed is the longitudinal one at open circuit. The effective polar frequency is that at which one vibration with all the Born charges' strength would give the ions' part of the permittivity. The shifts are means along axis 3, for a field or a strain along it, and linearity is tested only there. Coordinations are Hoppe's effective ones.", "known_errors": ["Mean errors of r²SCAN+rVV10 against measurements at room temperature, with marks that were set beforehand: undoped wurtzites' stiffness, 5% on 15 values (mark 10%); undoped wurtzites' piezoelectric constants, 17% on 6 values (mark 20%); undoped wurtzites' static permittivity, 8% on 5 values (mark 15%); d33 in wurtzite alloys other than AlScN, 57% on 4 values (mark 30%), which misses; their gain in d33, 37% on 6 changes with doping (mark 50%); wurtzites' optical permittivity, 12% on 11 values (mark 10%) and 37% on 5 changes with doping (mark 50%), which misses.", "For ZnO and its alloys alone, the sizes were off by these amounts: static permittivity +12 to +18% (2 values); constants e +9 to +43% (3 values); constants d +71 to +122% (2 values); stiffness −19 to +14% (5 values); optical permittivity +13 to +20% (7 values).", "Most alloys' measured values are films' or resonators', and laboratories differ by up to about half, so that error may not all be the method's. Strained films, GaN's piezoelectric constants and hosts other than AlN, GaN and ZnO weren't checked against measurements.", "Against denser k-meshes, in three alloys, the semilocal permittivities, stiffnesses and e33 moved by 0.2% at most, and the shears' e by under 2%.", "In 8 polar cells VASP, along our DFT code's patterns of shifts, differed on average by 12.6% in the ions' part of ε33, 1.2% in e33 and 0.3% in C33.", "In 12 nitride alloys, the standard deviation between two or three quasi-random arrangements was 0 to 8% in e33, 1 to 12% in d33f and 0 to 5% in ε33."], "phases": {"wurtzite": {"static_permittivity_33": {"r²SCAN+rVV10": 7.76, "r²SCAN": 7.83, "PBEsol": 8.43, "LDA": 7.98, "HSE06": 7.66}, "static_permittivity_11": {"r²SCAN+rVV10": 6.68, "r²SCAN": 6.75, "PBEsol": 7.28, "LDA": 6.92, "HSE06": 6.57}, "optical_permittivity_33": {"r²SCAN+rVV10": 3.47, "r²SCAN": 3.45, "PBEsol": 3.85, "LDA": 3.77, "HSE06": 3.22}, "optical_permittivity_11": {"r²SCAN+rVV10": 3.4, "r²SCAN": 3.38, "PBEsol": 3.75, "LDA": 3.68, "HSE06": 3.16}, "e33_C_per_m2": {"r²SCAN+rVV10": 1.54, "r²SCAN": 1.48, "PBEsol": 1.48, "LDA": 1.56, "HSE06": 1.41}, "e31_C_per_m2": {"r²SCAN+rVV10": -0.67, "r²SCAN": -0.64, "PBEsol": -0.65, "LDA": -0.68, "HSE06": -0.6}, "e15_C_per_m2": {"r²SCAN+rVV10": -0.46, "r²SCAN": -0.45, "PBEsol": -0.45, "LDA": -0.48, "HSE06": -0.42}, "d33_pm_per_V": {"r²SCAN+rVV10": 17.6, "r²SCAN": 16.0, "PBEsol": 17.3, "LDA": 17.7, "HSE06": 14.3}, "d31_pm_per_V": {"r²SCAN+rVV10": -7.8, "r²SCAN": -7.1, "PBEsol": -7.7, "LDA": -7.9, "HSE06": -6.3}, "d15_pm_per_V": {"r²SCAN+rVV10": -9.9, "r²SCAN": -9.4, "PBEsol": -10.4, "LDA": -10.6, "HSE06": -8.4}, "d33f_pm_per_V": {"r²SCAN+rVV10": 8.46, "r²SCAN": 8.06, "PBEsol": 8.48, "LDA": 8.29, "HSE06": 7.63}, "e31f_C_per_m2": {"r²SCAN+rVV10": -1.57, "r²SCAN": -1.46, "PBEsol": -1.49, "LDA": -1.6, "HSE06": -1.35}, "thickness_coupling_kt2_percent": {"r²SCAN+rVV10": 15.9, "r²SCAN": 14.6, "PBEsol": 14.4, "LDA": 15.4, "HSE06": 13.7}, "C33_GPa": {"r²SCAN+rVV10": 182, "r²SCAN": 183, "PBEsol": 175, "LDA": 188, "HSE06": 185}, "C11_GPa": {"r²SCAN+rVV10": 207, "r²SCAN": 205, "PBEsol": 195, "LDA": 210, "HSE06": 208}, "C12_GPa": {"r²SCAN+rVV10": 119, "r²SCAN": 115, "PBEsol": 111, "LDA": 123, "HSE06": 111}, "C13_GPa": {"r²SCAN+rVV10": 107, "r²SCAN": 103, "PBEsol": 100, "LDA": 111, "HSE06": 98}, "C44_GPa": {"r²SCAN+rVV10": 47, "r²SCAN": 47, "PBEsol": 44, "LDA": 45, "HSE06": 50}, "sound_speed_along_c_km_per_s": {"r²SCAN+rVV10": 7.09, "r²SCAN": 7.08, "PBEsol": 6.91, "LDA": 7.08, "HSE06": 7.1}, "gap_eV": {"r²SCAN+rVV10": 2.41, "r²SCAN": 2.45, "PBEsol": 1.83, "LDA": 1.95, "HSE06": 3.65}, "lattice_constants_A": {"r²SCAN+rVV10": [3.247, 5.133], "r²SCAN": [3.254, 5.151], "PBEsol": [3.254, 5.156], "LDA": [3.215, 5.094], "HSE06": [3.26, 5.158]}, "what_explains_them_in_r²SCAN+rVV10": {"c_over_a": 1.581, "mean_u": 0.3853, "least_and_most_buckling_of_a_column_A": [0.58, 0.6], "volume_per_cation_site_A3": 23.43, "density_g_per_cm3": 4.311, "by_element": {"Mg": {"coordination": 4.0, "bond_A": 1.963, "bader_charge_e": 1.73, "born_charge_11_33_e": [1.87, 1.95], "shift_against_O_pm_per_MV_per_cm": 0.26, "shift_against_O_pm_per_percent_of_strain": 1.5}, "Zn": {"coordination": 4.0, "bond_A": 1.973, "bader_charge_e": 1.27, "born_charge_11_33_e": [1.98, 2.03], "shift_against_O_pm_per_MV_per_cm": 0.29, "shift_against_O_pm_per_percent_of_strain": 1.32}, "O": {"coordination": 4.0, "bond_A": 1.968, "bader_charge_e": -1.5, "born_charge_11_33_e": [-1.92, -1.99]}}, "effective_polar_frequency_11_33_per_cm": [463, 419], "ions'_part_of_the_permittivity_33": {"linear": 4.29, "between fields of ±1 MV/cm": 4.29}, "with_the_ions_clamped": {"e33_C_per_m2": -0.39, "C33_GPa": 283}, "ions'_part_of_e33_C_per_m2": {"linear": 1.93, "between strains of ±0.5%": 1.93}}}}, "changes": {"from": "ZnO with Mg on 50% of the cation sites, stress-free", "the wurtzite phase's static permittivity along c": {"r²SCAN+rVV10": 0.0, "r²SCAN": 0.0, "PBEsol": 0.0, "LDA": 0.01, "HSE06": 0.0, "methods_agree_on_the_sign": "too close to tell"}, "the wurtzite phase's e33, in C/m²": {"r²SCAN+rVV10": 0.0, "r²SCAN": 0.0, "PBEsol": 0.0, "LDA": 0.0, "HSE06": 0.0, "methods_agree_on_the_sign": "too close to tell"}, "the wurtzite phase's d33 with its plane clamped, in pm/V": {"r²SCAN+rVV10": -0.04, "r²SCAN": 0.0, "PBEsol": -0.02, "LDA": -0.01, "HSE06": -0.01, "methods_agree_on_the_sign": "too close to tell"}, "the wurtzite phase's thickness coupling kt², in %": {"r²SCAN+rVV10": -0.1, "r²SCAN": -0.1, "PBEsol": 0.0, "LDA": -0.1, "HSE06": 0.0, "methods_agree_on_the_sign": "too close to tell"}, "the wurtzite phase's C33, in GPa": {"r²SCAN+rVV10": 0, "r²SCAN": 0, "PBEsol": 1, "LDA": 0, "HSE06": 0, "methods_agree_on_the_sign": "too close to tell"}}, "r²SCAN+rVV10_structure_of_the_wurtzite_phase": {"cell_A": [[9.741, 0.0, 0.0], [0.0, 11.248, 0.0], [0.0, 0.0, 10.267]], "fractional_positions": {"Mg": "0.9996 0.0000 0.9994; 0.0016 0.1678 0.7473; 0.0009 0.4988 0.9981; 0.0024 0.6655 0.2491; 0.0002 0.6680 0.7501; 0.3325 0.9994 0.0002; 0.5000 0.2508 0.9995; 0.3329 0.1684 0.2484; 0.4995 0.4175 0.2493; 0.3322 0.0010 0.5006; 0.3323 0.5005 0.9973; 0.5019 0.7502 0.0006; 0.4987 0.9158 0.2516; 0.4987 0.7495 0.4998; 0.5004 0.9177 0.7508; 0.6656 0.1678 0.2491; 0.8354 0.4169 0.2489; 0.6661 0.0005 0.5000; 0.6674 0.1658 0.7502; 0.6675 0.5004 0.9989; 0.8336 0.9169 0.2502; 0.8347 0.7489 0.4994; 0.6679 0.6665 0.7488; 0.8319 0.9152 0.7499", "Zn": "0.1646 0.2504 0.9993; 0.9995 0.1665 0.2507; 0.1656 0.4184 0.2485; 0.9984 0.9981 0.5012; 0.1686 0.2503 0.4986; 0.1674 0.4162 0.7493; 0.1670 0.7508 0.9988; 0.1670 0.9183 0.2497; 0.0001 0.4994 0.5020; 0.1663 0.7492 0.4991; 0.1668 0.9174 0.7496; 0.4986 0.2511 0.5017; 0.3322 0.1674 0.7521; 0.5000 0.4163 0.7521; 0.3333 0.6658 0.2489; 0.3332 0.5002 0.5010; 0.3349 0.6696 0.7504; 0.6660 0.9993 0.0030; 0.8347 0.2485 0.0004; 0.8318 0.2510 0.5003; 0.8338 0.4141 0.7509; 0.8324 0.7492 0.0020; 0.6671 0.6640 0.2515; 0.6667 0.4987 0.5015", "O": "0.9990 0.0000 0.1909; 0.1657 0.2505 0.1927; 0.9998 0.1662 0.4445; 0.1667 0.4171 0.4419; 0.9983 0.0002 0.6949; 0.1674 0.2504 0.6912; 0.0001 0.1654 0.9391; 0.1669 0.4169 0.9418; 0.9995 0.5008 0.1895; 0.1669 0.7509 0.1923; 0.0000 0.6657 0.4412; 0.1665 0.9170 0.4431; 0.9999 0.5008 0.6948; 0.1666 0.7502 0.6923; 0.0000 0.6658 0.9421; 0.1662 0.9177 0.9428; 0.3346 0.0012 0.1925; 0.4997 0.2511 0.1912; 0.3339 0.1662 0.4402; 0.4996 0.4171 0.4412; 0.3341 0.0006 0.6926; 0.5005 0.2495 0.6950; 0.3334 0.1663 0.9454; 0.5001 0.4175 0.9453; 0.3336 0.4998 0.1894; 0.5012 0.7500 0.1928; 0.3334 0.6664 0.4420; 0.4987 0.9166 0.4440; 0.3341 0.5013 0.6939; 0.5022 0.7514 0.6921; 0.3350 0.6674 0.9433; 0.4989 0.9164 0.9431; 0.6658 0.9999 0.1969; 0.8327 0.2501 0.1935; 0.6654 0.1669 0.4418; 0.8337 0.4171 0.4407; 0.6667 0.0000 0.6919; 0.8334 0.2485 0.6929; 0.6658 0.1663 0.9425; 0.8336 0.4163 0.9444; 0.6675 0.4983 0.1910; 0.8347 0.7497 0.1958; 0.6664 0.6666 0.4455; 0.8315 0.9155 0.4424; 0.6673 0.4994 0.6946; 0.8340 0.7495 0.6911; 0.6664 0.6662 0.9407; 0.8331 0.9164 0.9428"}}, "run_times": ["one phase's search with PET-MAD, and its r²SCAN+rVV10 relaxations in our DFT code, 2 runs (96 atoms): 46 to 203 s each on 8 vCPUs (AMD EPYC, Intel Xeon).", "r²SCAN+rVV10 relaxations and responses to fields and strains, for 1 phase, in our DFT code (96 atoms): 2,133 s on 16 vCPUs (AMD EPYC 9R45).", "the phases relaxed again in r²SCAN, in our DFT code, with steps from PET-MAD (96 atoms): 52 s on 8 vCPUs (Intel Xeon).", "r²SCAN relaxations and responses to fields and strains, for 1 phase, in our DFT code (96 atoms): 3,747 s on 16 vCPUs (AMD EPYC 9755).", "the phases relaxed again in PBEsol, in our DFT code, with steps from PET-MAD (96 atoms): 139 s on 8 vCPUs (Intel Xeon).", "PBEsol relaxations and responses to fields and strains, for 1 phase, in our DFT code (96 atoms): 1,453 s on 16 vCPUs (AMD EPYC).", "the phases relaxed again in LDA, in our DFT code, with steps from PET-MAD (96 atoms): 154 s on 8 vCPUs (Intel Xeon).", "LDA relaxations and responses to fields and strains, for 1 phase, in our DFT code (96 atoms): 1,092 s on 16 vCPUs (AMD EPYC 9R45).", "HSE06 relaxations and responses to fields and strains, for 1 phase, in our DFT code (96 atoms): 10,199 s on 16 vCPUs (Intel Xeon 6975P-C)."]}